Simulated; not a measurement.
{"formula": "Y6GaSe2S3", "space_group": "C2/m", "property": "orbital make-up of the electronic states", "method": {"name": "r²SCAN, with Löwdin's projections of the states", "program": "our DFT code", "known_error": "In our tests on 61 crystals, our DFT code and VASP agreed within 0.05 eV on a centre and 1 point on a share nine times in ten, but another choice of orbitals often changes a share by 10 to 60% of itself, and typically moves a centre by 0.1 eV, or by 0.3 for an early metal's d and 0.7 for a metal's p."}, "notes": ["Our DFT code projects the states on free atoms' orbitals, made orthogonal by Löwdin's method, and our own script averages over energy, so counts and shares are approximate.", "A shell's centre is the mean energy of the middle 80% of its filled states, over all its element's atoms, and its marks are the means around their 10% and 90% points. Its count includes its share of the bonds, so a formally empty shell has one too.", "Energies are from the Fermi level, and states are counted down to −17 eV. A shell may have gaps between its marks, so its centre is a mean and needn't be a level. Weight in a distant band can pull a mark far out, and the centre too.", "Densities of states are of both spins, and are converged to about 5%, except beside narrow peaks and in dips. Those at the Fermi level are averaged over about 0.1 eV, so beside a steep edge they take in its tail.", "The rest of the states lies in shells that aren't named, such as most elements' outer s, or in no orbital, as between the atoms. Most metals' empty p shells aren't projected on, so their neighbours' counts and shares take in part of that weight.", "The d shell of Y is wide enough to take in part of the neighbours' states, so its weight in the filled states and at the Fermi level can be too high.", "These states are calculated without spin–orbit coupling, which would split Se 4p."], "structure": {"cell": {"a": 6.991, "b": 12.072, "c": 6.927, "beta": 109.63}, "sites": [["Y", "4i", 0.236, 0, 0.7424], ["Y", "8j", 0.247, 0.1613, 0.2571], ["Ga", "2a", 0, 0, 0], ["Se", "4g", 0, 0.3339, 0], ["S", "2d", 0, 0.5, 0.5], ["S", "4h", 0, 0.1703, 0.5]], "relaxed_in": "r²SCAN", "starting_structure": "a calculated one from the Alexandria database"}, "values": {"filled_shells": {"Y 4d": {"electrons_per_atom": 2.1, "centre_eV": null, "lower_mark_eV": null, "upper_mark_eV": -0.5}, "Ga 4s": {"electrons_per_atom": 1.2, "centre_eV": -6.32, "lower_mark_eV": -7.0, "upper_mark_eV": -5.0}, "Ga 4p": {"electrons_per_atom": 2.6, "centre_eV": -1.4, "lower_mark_eV": -3.6, "upper_mark_eV": -0.8}, "Se 4p": {"electrons_per_atom": 4.6, "centre_eV": -4.84, "lower_mark_eV": -6.0, "upper_mark_eV": -4.1}, "S 3p": {"electrons_per_atom": 4.7, "centre_eV": -5.35, "lower_mark_eV": -6.3, "upper_mark_eV": -4.4}}, "states_at_the_fermi_level_per_eV_per_atom": 0.34, "mean_states_per_eV_per_atom_in_ranges_from_the_fermi_level": {"−1.5 to 0 eV": 0.39, "−0.3 to 0 eV": 0.32, "0 to 0.3 eV": 0.37, "0 to 1.5 eV": 0.51}, "shares_at_the_fermi_level_percent": {"Y 4d": 79, "Ga 4p": 6, "S 3p": 4, "Se 4p": 3, "the rest": 7}, "states_at_the_fermi_level_per_eV_per_atom_of_its_element": {"Y 4d": 0.54, "Ga 4s": 0.003, "Ga 4p": 0.24, "Se 4p": 0.069, "S 3p": 0.059}}, "ground_state": {"method": "r²SCAN", "program": "our DFT code", "energy_above_hull_meV_per_atom": 10, "magnetic_order": "none"}, "notes_on_the_results": {"notes": ["Part of Y 4d lies far down, among the s bands, which pull its lower mark down to −10.1 eV, and can pull its centre too, which comes out at −3.55 eV, so neither is given as a value.", "Within 1.5 eV of the Fermi level the density of states, per eV and atom and averaged over about 0.1 eV, is highest (1.02) at −1.30 eV. It stays above half of that from −1.73 to −1.12 eV, which reaches beyond those 1.5 eV. Within 1.5 eV of the Fermi level it is lowest (0.16) at −0.85 eV."]}, "run_times": {"this_property": ["Our DFT code, r²SCAN single point with density of states (12 atoms, 6×6×6 k-mesh, 1,440-point k-mesh for the density of states): 51 s on 16 vCPUs (AMD EPYC)."]}}